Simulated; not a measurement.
{"material": "amorphous La₅₄Hf₄₆ oxynitride with 33% N", "nominal_atomic_percent": {"Hf": 18.51, "La": 21.73, "N": 19.72, "O": 40.04}, "how_its_cells_were_made": "The learned potential PET-MAD-S 1.6 cooled 6 melts of about 102 atoms (starting temperature 4500 K) at 98 to 99 K/ps, with its pressure corrected to DFT's, to 45% of their starting temperature, and then to 300 K in a few ps. VASP, in r²SCAN+rVV10 without spin, then relaxed each glass's atoms and volume at 0 K. Springs kept the hot anions from pairing. So fast a quench leaves more disorder than a real glass has, and the composition may really crystallise or unmix.", "cell": "Number 2 of 6. One cell's values scatter about the glass's.", "atoms_in_the_cell": {"Hf": 19, "La": 22, "N": 20, "O": 41}, "structure": {"method": "A learned potential's quench, last relaxed in r²SCAN+rVV10 by our DFT code.", "cubic_cell_side_angstrom": 11.777, "positions_angstrom": {"Hf": [[1.29, 11.32, 5.28], [11.32, 10.77, 11.47], [10.6, 5.9, 9.88], [2.82, 8.98, 6.81], [3.31, 3.55, 2.05], [7.8, 7.18, 3.39], [10.43, 2.81, 8.94], [1.16, 2.89, 5.34], [5.96, 6.37, 6.53], [0.9, 1.5, 2.4], [4.76, 5.43, 10.06], [7.16, 0.39, 4.88], [7.96, 9.07, 6.35], [9.88, 7.62, 0.65], [1.56, 0.07, 8.61], [4.89, 9.1, 4.23], [10.13, 1.97, 0.74], [1.42, 6.58, 0.06], [6.96, 1.62, 1.92]], "La": [[4.49, 6.88, 1.53], [7.1, 8.07, 9.57], [6.48, 9.95, 1.18], [1.57, 9.17, 2.66], [9.76, 2.35, 4.69], [7.18, 2.84, 8.31], [4.71, 1.61, 11.06], [7.84, 4.72, 11.58], [3.19, 9.06, 10.32], [5.86, 3.8, 4.34], [9.3, 11.69, 7.9], [11.28, 8.05, 5.45], [2.46, 6.03, 4.43], [5.4, 11.3, 7.37], [1.64, 5.9, 8.09], [3.98, 0.55, 3.44], [3.68, 2.68, 7.62], [9.71, 10.53, 3.1], [11.03, 5.15, 2.6], [1.54, 3.08, 10.83], [9.29, 5.43, 6.85], [11.25, 8.9, 8.84]], "N": [[3.17, 10.31, 5.18], [9.26, 7.43, 10.56], [11.18, 5.93, 0.27], [2.35, 1.88, 1.01], [0.48, 7.05, 3.41], [6.44, 10.15, 5.32], [2.15, 2.92, 3.63], [5.12, 2.51, 2.08], [10.95, 0.18, 1.39], [7.61, 7.3, 7.22], [1.08, 10.58, 10.16], [7.55, 2.22, 3.89], [7.19, 5.83, 4.82], [8.25, 2.67, 0.81], [9.12, 4.55, 9.37], [2.63, 1.5, 9.45], [10.93, 6.65, 7.86], [11.11, 2.87, 2.2], [6.11, 8.06, 2.86], [4.2, 5.13, 3.04]], "O": [[0.76, 7.13, 10.04], [1.64, 7.45, 6.17], [2.25, 4.85, 0.79], [4.54, 7.77, 5.96], [9.96, 10.47, 10.1], [8.66, 8.9, 1.74], [8.97, 8.34, 4.59], [5.49, 6.46, 8.6], [2.02, 1.2, 6.44], [3.34, 7.91, 3.39], [8.83, 1.65, 9.35], [3.31, 10.52, 8.23], [0.14, 4.28, 9.24], [0.09, 1.23, 4.62], [11.35, 9.05, 0.71], [5.87, 3.71, 10.37], [11.49, 1.07, 8.24], [9.57, 3.04, 7.02], [9.84, 9.49, 7.01], [2.33, 8.21, 0.74], [1.77, 11.6, 3.23], [5.21, 1.19, 5.36], [11.72, 10.02, 4.36], [3.21, 4.33, 9.25], [7.3, 10.01, 8.09], [9.17, 0.02, 5.08], [7.48, 11.53, 2.8], [6.07, 6.23, 11.45], [11.12, 2.24, 10.84], [7.42, 0.9, 6.88], [2.29, 4.23, 6.37], [5.67, 4.32, 6.8], [0.98, 10.13, 6.99], [2.94, 7.84, 8.45], [8.84, 6.18, 1.91], [5.46, 9.2, 10.91], [4.6, 10.34, 2.59], [6.15, 0.36, 0.43], [3.35, 6.56, 10.91], [5.41, 1.41, 8.79], [11.39, 4.17, 5.03]]}}, "density": {"method": "The volume that VASP's r²SCAN+rVV10 gave after the learned potential's quench.", "known_error": "It was 4% from the measured density (root mean square) in 45 oxide glasses and dense films.", "g_per_cm3": 7.51}, "thermal_conductivity": {"method": "Calculated by the harmonic theory of Allen and Feldman, in r²SCAN+rVV10 without spin, by our plane-wave PAW DFT code. That relaxed the cell's atoms again at its volume, to 0.003 eV/Å, and found its force constants by perturbation theory, at 500 eV and Γ. They were interpolated to 4×4×4 wavevectors, with the long-ranged forces of the Born charges. A mode's diffusivity sums its couplings to the others by the heat flux, and we gave that sum's delta function a Gaussian's standard deviation of 0.87 meV, which is four spacings of the lower half of the modes. The modes have Bose–Einstein statistics, and the structure is frozen at every temperature. Anharmonicity, the long free paths of sound waves, any electrons' heat and a film's interfaces are left out.", "known_error": "It usually reads low, and it failed its check on films. For about 55 bulk oxide glasses at room temperature, it gave a median 0.8 of the measured value, and 0.65 to 1.1 for eight in ten. About a quarter of those were measured as diffusivities, which we multiplied by our own heat capacities. For 19 oxide and nitride films the median was 0.8 too, but that range was 0.5 to 1.6, and it predicted the changes between one laboratory's films no better than assuming none. In–Zn and In–Ga–Zn oxides read 0.45 to 0.75, and no oxide of Hf or Zr could be checked. Other temperatures are nearly unchecked, and the cold values can be much lower still, as Si₃N₄'s was at 100 K.", "at_300_k_w_per_m_k": 0.72, "along_x_y_and_z_at_300_k_w_per_m_k": [0.739, 0.747, 0.675], "by_temperature_w_per_m_k": {"100 K": 0.405, "150 K": 0.53, "200 K": 0.618, "250 K": 0.679, "300 K": 0.72, "400 K": 0.771, "500 K": 0.798, "600 K": 0.814}}, "dielectric_response": {"method": "Perturbation theory in r²SCAN+rVV10 by our DFT code, on a shifted 2×2×2 mesh, with the ions' part from the harmonic modes at Γ. One soft mode can dominate that part in a cell.", "known_error": "These weren't themselves checked against measurements. In 356 oxide cells both constants were a median 2% above those of a method in VASP, whose static constant erred by about 25% against measured oxides. That one was 1.6 to 1.8 times too high for five of nine films with much La or Zr, and only 0.4 to 0.6 of the four highest measured constants, those of Nb₂O₅, SrTa₂O₆, LaLuO₃ and a bismuth borate.", "electronic_dielectric_constant": 5.11, "static_dielectric_constant": 25.0, "mean_born_charges_e": {"Hf": 4.41, "La": 4.14, "N": -3.25, "O": -2.68}}, "run_times": ["r²SCAN+rVV10 relaxation, perturbation theory with a field and Allen–Feldman sums in our DFT code (102 atoms): 1,078 s on 16 vCPUs (AMD EPYC)."]}